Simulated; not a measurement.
{"formula": "Sr3BiN", "space_group": "Pm-3m", "property": "point defect", "of": {"defect": "Tb on Sr's site"}, "method": {"name": "HSE06 supercell at one k-point, with the atoms held where r²SCAN+rVV10 left them after a search in PBEsol, and corrected for its size, with the 4f electrons of Tb held in the core, as many as Tb³⁺ has", "program": "VASP 6.6.1, with our DFT code for the band gap and the permittivities, and pydefect 0.10.1 for the correction", "known_error": "This sort of defect wasn't checked systematically, but donors' levels deeper than 0.1 eV were 0.3 eV from measured ones on average, and anion vacancies' 0.5 eV; any level at which the 4f shell of Tb gains or loses an electron is missing, and so is any charge that needs one."}, "notes": ["Charges from +1 to −1 were calculated, in a supercell of 50 atoms whose images lie 11.6 Å apart. There, at one mean-value k-point, away from Γ, VASP relaxed nine defect structures with PBEsol, and then, with r²SCAN+rVV10, the best at each charge that the defect held. A relaxation stops, often at its first step in the second functional, once it is predicted to gain under 4 meV more in the first or 8 meV in the second, and that gain is counted. One that runs out of steps may have up to 50 meV left. The size correction (after Kumagai and Oba) uses a static permittivity of 28.", "Only the nearest neighbours are listed, so longer bonds may be left out.", "A shallow level's depth isn't the hybrid's own, since the model takes its mass and permittivity from the study in r²SCAN.", "The remaining notes are on the crystal's structure and ground state.", "The ground state's two gaps alone don't show whether spin–orbit coupling has inverted the bands.", "Without spin–orbit coupling, the gap in r²SCAN+rVV10 of a compound of Pb, Bi or Po can be far wider than the real one, as it is in PbTe and Bi₂Te₃.", "With spin–orbit coupling a gap in r²SCAN+rVV10 is usually too narrow, unless the bands are inverted, so it needn't be nearer the real one than the gap without."], "caution": "Some of these results are doubtful; see the notes after them.", "values": {"host_band_gap_eV": 0.92, "stable_charges": [1, 0], "transition_levels": [{"charges": "+1/0", "above_valence_band_eV": 0.92, "below_conduction_band_eV": 0.0, "kind": "shallow donor"}]}, "structure": {"cell": {"a": 5.199}, "sites": [["Sr", "3c", 0, 0.5, 0.5], ["Bi", "1a", 0, 0, 0], ["N", "1b", 0.5, 0.5, 0.5]], "relaxed_in": "r²SCAN+rVV10", "starting_structure": "a calculated one from the Materials Project"}, "ground_state": {"method": "r²SCAN+rVV10", "program": "our DFT code", "energy_above_hull_meV_per_atom": 0, "magnetic_order": "none"}, "notes_on_the_results": {"notes": ["VASP then ran HSE06 on two of the defect's structures and on the perfect cell, with the atoms held. Those are the states that were stable in r²SCAN or might become so, and the hybrid hasn't tested any other charge. The valence-band top is the perfect cell's highest level, moved by r²SCAN's step from its k-point to the true top, and the gap of 0.9 eV is HSE06's by our DFT code. These values leave out spin–orbit coupling, which narrows the ground state's gap by 0.21 eV.", "As the Fermi level rises through the gap, the defect's charge goes from +1 to 0. (+1/0) is shallow: no deeper state of its electron was found, and a hydrogen-like model with a calculated band mass of 0.32 free-electron masses binds it by under 0.01 eV. No negative state was found to be stable in the gap.", "Counting from the valence-band top, the study from r²SCAN+rVV10's energies, in the same gap, has (+1/0) shallow, under 0.01 eV from the conduction-band bottom by a hydrogen-like model.", "At a charge of +1, it has 2 N at 2.31 Å, where Sr had 2 N at 2.60 Å.", "In HSE06 some of the charge is in a band at a charge of 0, so that state is left out.", "The 4f electrons of Tb are held in the core, so any band edge, level or trapping that they would bring is left out. At a charge of −1 the extra electrons spread widely from each of the search's usual starting structures that settled in PBEsol, whose conduction band lies too low. So three distorted starting structures were relaxed again at a k-point where that band lies 0.49 eV higher. None gave a settled structure with those electrons localised in the gap. A DX centre isn't ruled out.", "These further numbers aren't settled. A state at a charge of 0 isn't counted, since some of the charge is in a band. If it is counted, then by HSE06's own states, at +1 and 0, (+1/0) lies 0.33 eV inside the conduction band. The energy of so spread an electron depends on the cell. At its one k-point, the perfect crystal's lowest empty level lies 0.50 eV above the conduction-band bottom, and the electron gains up to 0.09 eV by exchange with itself.", "The remaining notes are on the crystal's structure and ground state.", "Learned potentials relaxed some other structures of this formula and put them higher, and DFT didn't calculate them, so one may still be lower."]}, "run_times": {"this_property": ["Our DFT code, r²SCAN single point, 2 runs (5 atoms): 5 s (54 k-points) and 6 s (256 k-points) on 4 vCPUs (AMD EPYC).", "Our DFT code, r²SCAN single point with band energies, 3 runs (5 atoms): from 5 s (256 k-points, bands at 2 k-points) to 10 s (256 k-points, bands at 44 k-points) on 4 vCPUs (AMD EPYC), summing to 21 s.", "Our DFT code, HSE06 single point (5 atoms, 108 k-points): 14 s on 16 vCPUs (AMD EPYC).", "Our DFT code, r²SCAN DFPT Γ-point phonons, permittivity and Born charges with their ground state (5 atoms, 256 k-points, 2,048-point k-mesh for the density and further k-points of its own for the field's response): 26 s on 16 vCPUs (AMD EPYC).", "pydefect, finite-size charge corrections, 9 runs: 2 to 3 s each on 4 vCPUs (AMD EPYC), summing to 25 s.", "Its runs, timed or not, include those on the perfect crystal, and the semilocal search for the defect's structures."]}}